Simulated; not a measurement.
{"formula": "AlN", "space_group": "P6_3mc", "property": "relaxed structure and ground state", "method": {"name": "PBE", "program": "dft", "in_general": "The crystal is relaxed with density functional theory in a plane-wave PAW code, using PBE, a GGA functional, with spin. DFT starts from a learned potential's guess (PET-MAD or PET-OMat) where that lies near the starting structure, and from the starting structure too where the guess goes far. A few collinear magnetic orders are tried wherever a moment survives, and the relaxation keeps the starting symmetry unless such an order lowers it. All this is at 0 K, for perfectly ordered crystals, without zero-point energy, spin–orbit coupling, a Hubbard U or long-range dispersion forces."}, "values": {"volume_Å3_per_atom": 10.64, "density_g_per_cm3": 3.2, "formation_energy_eV_per_atom": -1.369, "band_gap_eV": 4.04, "least_direct_gap_eV": 4.04, "magnetic_order": "none"}, "structure": {"cell": {"a": 3.13, "c": 5.018}, "sites": [["Al", "2b", "1/3", "2/3", 0], ["N", "2b", "1/3", "2/3", 0.3815]], "relaxed_in": "PBE", "starting_structure": "a measured one from the Crystallography Open Database", "before_relaxation": {"space_group": "P6_3mc", "cell": {"a": 3.111, "c": 4.978}, "sites": [["Al", "2b", "1/3", "2/3", 0], ["N", "2b", "1/3", "2/3", 0.385]]}}, "measured": ["Measured at an unlisted temperature: a = 3.111 Å and c = 4.978 Å (Wyckoff, Crystal Structures, volume 1, 1963; COD 9008860). The relaxed volume is 2.0% larger. In the measured cell, the relaxed fractional coordinates put every atom within 0.01 Å of its measured place."], "notes_on_the_results": {"notes": ["Relaxed AlN: space group P6_3mc, 4 atoms in the primitive cell, 10.64 Å³ per atom, 3.20 g/cm³", "Neighbours: Al has 4 N (3 at 1.90 and 1 at 1.91 Å) [AlN₄ tetrahedron]. N has 4 Al (3 at 1.90 and 1 at 1.91 Å). The shortest Al–Al distance is 3.09 Å.", "Formation energy: −1.369 eV per atom, from fcc Al (space group Fm-3m) and N₂ molecules.", "Magnetism: no moments survive from a start with parallel spins.", "Band gap (PBE): 4.04 eV, direct, at Γ."]}, "run_times": {"this_calculation": ["PBE single point, 2 runs (4 atoms): 1 s (1,152 k-points) and 2 s (320 k-points, spin-polarised) on 4 vCPUs (Intel Xeon).", "PBE relaxation (4 atoms, 320 k-points, 6 steps): 4 s on 4 vCPUs (Intel Xeon).", "PBE single point with band energies, 2 runs (4 atoms, 320 k-points): 2 s (bands at 3 k-points) and 5 s (bands at 125 k-points) on 4 vCPUs (Intel Xeon).", "Together these used 56 vCPU-seconds."]}}